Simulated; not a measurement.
{"formula": "Sr2CuCrO3S", "space_group": "P4/nmm", "property": "band gap", "method": {"name": "HSE06, without phonons or spin–orbit coupling", "program": "dft", "known_error": "In our tests on 44 magnetic insulators of 3d metals, HSE06 missed the measured gap, mostly an edge of absorption, by 0.7 eV on average, and was usually too wide."}, "notes": ["Whether the gap is direct is judged in the zone of the magnetic cell, which is twice as large as the crystal's primitive cell and folds its bands.", "Excitations within a partly filled d shell can absorb light far below this gap.", "The remaining notes are on the crystal's structure and ground state.", "r²SCAN can choose the wrong magnetic order, or give one to a crystal that really has none."], "values": {"band_gap_eV": 2.91, "gap_type": "direct", "least_direct_gap_eV": 2.91}, "structure": {"origin_choice": 2, "cell": {"a": 3.901, "c": 15.342}, "sites": [["Sr", "2c", 0.25, 0.25, 0.1855], ["Sr", "2c", 0.25, 0.25, 0.4122], ["Cu", "2a", 0.75, 0.25, 0], ["Cr", "2c", 0.25, 0.25, 0.6945], ["O", "2c", 0.25, 0.25, 0.5719], ["O", "4f", 0.75, 0.25, 0.2895], ["S", "2c", 0.25, 0.25, 0.9087]], "relaxed_in": "r²SCAN", "starting_structure": "a calculated one from the Materials Project"}, "ground_state": {"method": "r²SCAN", "program": "dft", "energy_above_hull_meV_per_atom": 25, "band_gap_eV": 1.75, "magnetic_order": "antiferromagnetic"}, "run_times": {"this_property": ["HSE06 single point with band energies (32 atoms, 18 k-points, bands at 6 k-points, spin-polarised): 1.9 min on 16 vCPUs (AMD EPYC)."]}}